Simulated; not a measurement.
{"formula": "BaCuZn2", "space_group": "R3m", "property": "electric field gradients and quadrupole couplings", "method": {"name": "r²SCAN", "program": "dft", "known_error": "In our tests on 74 crystals, 83 quadrupole couplings of various elements lay typically 10% from the measured ones, and within 25% four times in five, though small ones can be far off."}, "notes": ["The gradients are for atoms at rest. Vzz is the tensor's principal value of largest size. A coupling is the size of eQVzz/h, for the isotope's tabulated quadrupole moment Q (Stone, IAEA, INDC(NDS)-0833, 2021). A site's number counts its element's sites in the structure's order."], "caution": "Some of these results are doubtful; see the notes after them.", "structure": {"cell": {"a": 4.335, "c": 17.305}, "sites": [["Ba", "3a", 0, 0, 0], ["Cu", "3a", 0, 0, 0.1861], ["Zn", "3a", 0, 0, 0.5071], ["Zn", "3a", 0, 0, 0.8129]], "relaxed_in": "r²SCAN", "starting_structure": "a calculated one from the Alexandria database"}, "values": {"sites": {"Ba": {"Vzz_1e21_V_per_m2": -15.8, "asymmetry": 0.0, "isotope": "137Ba", "quadrupole_coupling_size_MHz": 90.2, "highest_NQR_line_MHz": 45.1}, "Cu": {"Vzz_1e21_V_per_m2": 5.93, "asymmetry": 0.0, "Vzz_axis": "along c", "isotope": "63Cu", "quadrupole_coupling_size_MHz": 31.6, "highest_NQR_line_MHz": 15.8}, "Zn1": {"Vzz_1e21_V_per_m2": 6.94, "asymmetry": 0.0, "isotope": "67Zn", "quadrupole_coupling_size_MHz": 20.5, "highest_NQR_line_MHz": 6.14}, "Zn2": {"Vzz_1e21_V_per_m2": 7.93, "asymmetry": 0.0, "isotope": "67Zn", "quadrupole_coupling_size_MHz": 23.4, "highest_NQR_line_MHz": 7.02}}}, "ground_state": {"method": "r²SCAN", "program": "dft", "energy_above_hull_meV_per_atom": 7, "magnetic_order": "none"}, "notes_on_the_results": {"notes": ["By Löwdin's projections, Cu's d orbitals hold 9.81 electrons, and dxy + dx²−y² − (dxz + dyz)/2 − dz² is −0.02, with z along the axis of Vzz. These counts move charge from anions to cations, so they compare only between sites with like neighbours, and to about 0.03 electron. A positive imbalance makes Vzz more positive, but uneven p orbitals, which aren't counted, often outweigh it.", "At Ba, Zn1 and Zn2, a coarser mesh of k-points may change the gradient by up to a quarter, or by 0.04 × 10²¹ V/m² where it is small.", "The remaining notes are on the crystal's structure and ground state.", "The crystal lies 7 meV per atom above another structure of this formula, one from Alexandria in space group P2_1/m."]}, "run_times": {"this_property": ["r²SCAN single point with electric field gradients, 2 runs (4 atoms): 41 s (5,324 k-points) and 63 s (12,800 k-points) on 16 vCPUs (Intel Xeon).", "r²SCAN single point (4 atoms, 2,560 k-points): 67 s on 4 vCPUs (Intel Xeon).", "Together these used 32 vCPU-minutes."]}}